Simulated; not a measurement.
{"step": "CHNH* → CH* + NH*", "face": "C49-TiSi₂(021)", "about": "Part of a network of reactions for the thermal atomic layer deposition of TiSi2 on itself. The slab was cut from the crystal at rev-vdW-DF2's lattice (a = 3.537, b = 13.585, c = 3.572 Å), and is 8.6 Å thick, with its lowest 56% of atoms held and Si outermost. In rev-vdW-DF2 it had the lowest surface energy, by only 0.1%, of 34 endings of 9 low-index faces that aren't polar, each in its smallest cell, at chemical potentials midway between those of the film's equilibria with its two neighbouring solids. In rev-vdW-DF2's tests of this slab with Cl, CO and an adatom, a finer k-mesh than the energies' moved an energy of adsorption by up to 0.010 eV (0.7%), a wider cell (where the site was the same) by 0.01 eV (0.8%), and more held layers by 0.04 eV (3.3%), where the percentages are of those energies' mean size. By rev-vdW-DF2's static energies this ending would take up more Si even at the film's Si-poor limit, so a lone fragment here binds to a face that would probably be partly covered. The solid TiSi2 of a cycle's reactions is the usual form, against which this one's static energy is -0.015 eV an atom in rev-vdW-DF2. The film is taken to be this form of the crystal, though it may grow in another, or be amorphous.", "method": "Plane-wave PAW DFT in our DFT code. rev-vdW-DF2 made the structures and vibrations, from starts that learned potentials proposed, and r²SCAN+rVV10, optB88-vdW and RPBE are single points on those structures. optB88-vdW is close kin to rev-vdW-DF2, so their agreement shows little, and RPBE has no dispersion, so it binds large fragments too weakly. A star marks what is adsorbed. Each fragment is alone in its cell on a clean face, where a film that grows is crowded and rough. Energies are electronic, with no zero-point energy unless they say so. The slab is Ti30Si60, with its lowest 50 atoms held, in a cell of 1.36 nm² by 22.5 Å, with a dipole correction. Its k-mesh is 2×2 shifted for structures and 3×3 for energies, which are extrapolated from a Gaussian smearing of 0.2 eV. Each energy had a search for lower electronic states. rev-vdW-DF2's also tested for a magnet, and the other methods have spin only where it found one. Wavenumbers are with the slab held still, so by the reduced mass the stretch of a bond to one of its atoms is too low, by up to about half where that atom is much the lighter. Reactants and products are each at their lowest found, and apart, from runs that aren't among those timed here. Atoms count as bonded within 1.22 times the sum of their covalent radii plus 0.1 Å, and hollows of different stacking aren't told apart.", "search": "The learned potential PET-MAD began 18 scans and 40 guesses with the bonds half made, and refined the lowest, which it also tried at 24 other places. Another learned potential climbed from 32 copies of the lowest tops. DFT tried 2 of the lowest paths, and a lower one may exist. Moves between sites and conformers are taken to be faster than the step. One calculator jumped between all these structures, which is the likely cause of any warning on its trajectory's energy.", "known_errors": ["Against 15 barriers of small molecules on Ru, Rh, Ir and NiAl, derived from measurements (three are those of functionals that match molecular beams, one of them RPBE), the mean absolute error was 0.41 eV (46% of the mean size) in rev-vdW-DF2, 0.50 (55%) in r²SCAN+rVV10, 0.35 (39%) in optB88-vdW and 0.16 (18%) in RPBE. On average rev-vdW-DF2 put the 7 from the gas 0.56 eV (77%) too low, the 5 splittings on the surface 0.29 eV (31%) too low and the 3 recombinations 0.28 eV (22%) too high. In rev-vdW-DF2, 29 differences between them of over 0.2 eV (0.87 on average) were 58% off, and 86% had the right sign. So rev-vdW-DF2 missed our pass mark (0.2 eV and 25%, with differences under 50% off and 85% right in sign). RPBE met it. Trends between faces are barely tested. No measured case had a halogen, a precursor or a large ligand, or was on Mo or a silicide.", "A random 162 steps were searched again on PET-MAD alone, about three times as hard and from another seed. In rev-vdW-DF2 its top was over 0.1 eV lower (about 14% of a typical barrier) in 24, and that much higher in 11. Only 10 of the lower ones were converged saddles that lead to the products, and those were at most 0.5 eV lower.", "As a test of the program alone, VASP made r²SCAN+rVV10 single points on the same structures for 1099 steps of smaller fragments without spin. Its barriers differed from our DFT code's by a mean 0.004 eV (0.6% of their mean size), and by at most 0.03."], "outcome": "The top is a saddle that was converged on DFT's forces, with a negative curvature along its mode. DFT relaxations from its two sides gave the structures before and after it. Those could stop at 0.05 eV/Å, so either may be a shelf and no true minimum.", "top_above_the_reactants_eV": {"rev-vdW-DF2": 0.64, "r²SCAN+rVV10": 0.7, "optB88-vdW": 0.64, "RPBE": 0.82, "range": "0.18 eV, 26% of their mean size (0.06 eV without RPBE)"}, "reaction_energy_eV": {"rev-vdW-DF2": -1.24, "r²SCAN+rVV10": -1.36, "optB88-vdW": -1.25, "RPBE": -1.04, "range": "0.32 eV, 26% of their mean size (0.12 eV without RPBE)", "signs": "agree"}, "rates": {"about": "By transition-state theory, at kT/h over the highest in free energy of the top and the two sides, with no tunnelling, diffusion or count of equivalent paths. Where two fragments meet, a constant is per site, and is to be multiplied by both coverages. The adsorbate's atoms vibrate harmonically on a rigid slab, with imaginary modes and those under 50 cm⁻¹ raised to that, which understates the entropy of what is loosely bound.", "°C": [200, 300, 400], "forward": {"rev-vdW-DF2_zero_point_change_to_the_top_eV": -0.11, "rev-vdW-DF2_prefactor_over_the_top_at_300_°C_per_s": "4.4e+12", "log10_rate_constant_per_s": {"rev-vdW-DF2": [7.0, 8.0, 8.8], "r²SCAN+rVV10": [6.3, 7.5, 8.3], "optB88-vdW": [6.9, 8.0, 8.7], "RPBE": [5.0, 6.4, 7.4], "range": [2.0, 1.6, 1.4], "range_without_RPBE": [0.7, 0.5, 0.5]}}, "backward": {"rev-vdW-DF2_zero_point_change_to_the_top_eV": -0.02, "rev-vdW-DF2_prefactor_over_the_top_at_300_°C_per_s": "6.9e+12", "log10_rate_constant_per_s": {"rev-vdW-DF2": [-6.9, -3.4, -1.0], "r²SCAN+rVV10": [-8.9, -5.1, -2.4], "optB88-vdW": [-7.0, -3.5, -1.1], "RPBE": [-6.7, -3.3, -0.9], "range": [2.2, 1.8, 1.5], "range_without_RPBE": [2.0, 1.7, 1.4]}}}, "in_rev-vdW-DF2": {"apart": {"CHNH*": "C to 1 Si; N to 1 Ti", "CH*": "C to 2 Si and 2 Ti", "NH*": "N to 1 Si and 2 Ti"}, "along_the_path": {"before": {"eV_against_the_top_on_the_structures_mesh": -0.46, "parting_C1–N3_Å": 1.49, "bonded": "C to 1 Si and 2 Ti; N to 1 Si and 1 Ti"}, "top": {"eV_against_the_top_on_the_structures_mesh": 0.0, "parting_C1–N3_Å": 2.02, "bonded": "C to 1 Si and 2 Ti; N to 1 Si and 1 Ti"}, "after": {"eV_against_the_top_on_the_structures_mesh": -0.37, "parting_C1–N3_Å": 2.65, "bonded": "C to 1 Si and 2 Ti; N to 1 Si and 1 Ti"}}, "at_the_top": {"bonds_to_the_slab_Å": {"C1–Si(s)": [1.87], "C1–Ti(s)": [2.18, 2.38], "N3–Si(s)": [1.76], "N3–Ti(s)": [2.03]}, "own_bonds_Å": {"C1–H2": 1.1, "N3–H4": 1.02}, "bader_charge_e": -2.08, "bader_charges_e": {"C1": -1.11, "H2": 0.07, "N3": -1.44, "H4": 0.4}, "work_function_eV": {"clean": 4.95, "with_it": 4.59}, "d_band_centre_of_the_bonded_atoms_when_clean_eV": 1.01, "largest_move_of_a_slab_atom_Å": 0.22, "wavenumbers_cm-1": "355i 271 369 414 498 512 579 672 908 940 3044 3455", "structure_Å": "C1 0.00 0.00 0.53; H2 -0.30 -0.03 1.58; N3 0.39 -1.97 0.62; H4 0.72 -2.09 1.58; Ti(s) -1.23 0.97 -0.98; Ti(s) 1.34 -1.23 -1.00; Si(s) 1.35 1.23 0.10; Si(s) -0.43 -3.20 -0.34"}}, "run_times": ["a search for a fragment's poses with the learned potential PET-MAD (94 atoms): 176 s on 16 vCPUs (Intel Xeon).", "a search for a step's saddles with the learned potential PET-MAD (94 atoms): 540 s on 16 vCPUs (Intel Xeon).", "rev-vdW-DF2 search for a saddle and its ends in our DFT code, with the learned potential PET-MAD choosing the steps (94 atoms): 753 s on 16 vCPUs (Intel Xeon).", "rev-vdW-DF2 relaxation of a slab in our DFT code (90 atoms): 52 s on 16 vCPUs (Intel Xeon).", "rev-vdW-DF2 single point on a slab in our DFT code, with a search for lower electronic states, 3 runs (90 to 94 atoms): 19 to 792 s each on 16 vCPUs (AMD EPYC, Intel Xeon).", "r²SCAN+rVV10 single point on a slab in our DFT code, with a search for lower electronic states, 2 runs (90 to 94 atoms): 217 to 239 s each on 16 vCPUs (Intel Xeon).", "optB88-vdW single point on a slab in our DFT code, with a search for lower electronic states, 2 runs (90 to 94 atoms): 46 to 76 s each on 16 vCPUs (AMD EPYC, Intel Xeon).", "RPBE single point on a slab in our DFT code, with a search for lower electronic states, 2 runs (90 to 94 atoms): 38 to 59 s each on 16 vCPUs (AMD EPYC, Intel Xeon).", "searches for saddles and their ends with a learned potential, and not DFT (94 atoms): 13 s on one shared H100.", "rev-vdW-DF2 force constants of an adsorbate by finite differences in our DFT code (94 atoms): 714 s on 16 vCPUs (Intel Xeon)."]}